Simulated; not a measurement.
{"material": "amorphous SiO₂/largely crystalline HfO₂ with an oxide layer of 75% Be and 25% Sr", "family": "dipole layers between amorphous silica and largely crystalline hafnia", "design": {"dopant": "Be", "codopant": "Sr", "share": 25}, "added_cations_1e14_per_cm2": {"Be": 5.44, "Sr": 1.81}, "method": "Learned potentials made this structure. NEP89 quenched the two films, and PET-MAD relaxed them, and then, with every mass set to 25 u, melted the middle of the stack at 5000 K, held it at 3200 K for 4.5 ps, cooled it to 1400 K in 9 ps and then to 100 K, and relaxed it. r²SCAN at 500 eV (PAW, Γ point, dipole correction) then relaxed it for up to 12 steps, towards 0.12 eV/Å. Atoms tagged 0 stayed where the potentials put them, and those tagged 2 moved as one body. The undoped stacks' and crystalline oxides' values were calculated beforehand in the DFT code, with the same PAW files. A threshold shift is the vacuum step of a blank, which is the same stack with a layer of HfO₂, less this stack's.", "check_against_measurements": "This method missed its check: for six elements, differences between mean shifts were 0.32 V off, where 0.25 was allowed and predicting no change gives 0.44. That supports a large change's direction, and not its size. The other quantities are unchecked. No measured shift was compared for Be. Measured with Sr alone, in other stacks: the most negative of five caps of unknown dose (Kirsch et al., Applied Physics Letters, 2008), whose shifts were 0.25 to 0.6 V in size (Sivasubramani et al., VLSI Symposium 2007).", "limits": "There is no silicon channel, gate metal or fixed charge, and the layer was put at the interface by hand. The potentials have no explicit long-range electrostatics. PET-MAD's energies favour large dipoles more than r²SCAN's do, so it probably exaggerates differences between layers. The slab's free faces can set its gap. The melt's height is fixed by an assumed volume for each oxide, which the added thickness mostly repeats.", "note": "This is one small glass. Its step scatters from glass to glass by 0.6 to 1.2 V, depending on the layer, so only the mean of many is a prediction. A state's shares are as the DFT code divides it among the atoms, and another division would give other shares.", "zero_of_the_shifts": "The blank only adds HfO₂ to HfO₂, which should shift nothing, yet its vacuum step lies 0.26 ± 0.05 V from that of the stack with no layer, for an unknown cause. So the zero of these shifts is unsure by about that much, and those from the blank were mostly more negative than the measured ones.", "threshold_shift_of_all_cells_V": {"mean": -0.321, "standard_error": 0.072, "cells": 128, "mean_from_the_stack_with_no_layer": -0.056}, "r2SCAN": {"vacuum_step_hafnia_less_silica_eV": -0.867, "slab_gap_eV": 4.396, "highest_filled_state_shares": {"Si": 0.01, "O": 0.94, "Hf": 0.04, "Be": 0.01, "Sr": 0.0}, "lowest_empty_state_shares": {"Si": 0.0, "O": 0.4, "Hf": 0.6, "Be": 0.0, "Sr": 0.0}, "threshold_shift_V": -0.374, "largest_force_left_eV_per_angstrom": 0.037, "dopants": {"Be": {"effective_coordination_number": 3.28, "oxygen_bond_angstrom": 1.596, "share_of_its_oxygens_on_Si": 0.56, "share_of_its_oxygens_on_Hf": 0.56}, "Sr": {"effective_coordination_number": 4.95, "oxygen_bond_angstrom": 2.593, "share_of_its_oxygens_on_Si": 0.82, "share_of_its_oxygens_on_Hf": 0.55}}, "Si_O_Si_bridges": 39, "oxygens_on_one_Si": 18, "O_O_bonds": 0}, "structure_from_the_learned_potentials": {"cell_angstrom": [10.5, 10.5, 28.0], "elements": "Si Si O O O O Si Si O Si Si Si O O Si O O O O O Si Si Si O Si Si O O Si Si O Si O O O O O Si Si O O O O O O O O O O O Si O Si O O O Si O O O Si O O O O O O O O Si Si O O O O O Hf Hf Hf O O O Hf O O O O O Hf O Hf O Hf O O O O Hf O O Hf O Hf Hf Hf O O Hf Hf O Hf O O O O O Hf O O O O O Hf Hf Hf O Hf O Hf O O O O O O Hf O O O O O Hf O Hf Be O O Sr Sr O O O Be Be Be O O Be O Be", "tags": "1110111010001000001010101001111100010000111001100100101001011110011001011121111112121222212121211222122211121122221211122121211222111122222211211111111111111111", "positions_angstrom": [[1.622, 9.914, 12.375], [8.024, 1.134, 9.265], [2.31, 5.803, 9.701], [2.651, 1.291, 7.277], [3.711, 0.498, 16.576], [9.234, 8.334, 12.028], [1.212, 4.943, 14.158], [8.625, 1.405, 6.168], [10.074, 5.812, 10.275], [2.862, 2.906, 7.208], [1.826, 6.92, 8.561], [10.411, 3.842, 6.118], [6.156, 5.821, 15.758], [6.499, 3.457, 7.441], [7.624, 4.631, 7.485], [4.256, 3.054, 6.286], [7.015, 5.874, 6.661], [8.949, 10.359, 5.745], [4.838, 4.264, 14.049], [7.37, 8.236, 5.62], [6.971, 9.423, 13.723], [3.783, 0.12, 7.315], [2.728, 4.269, 10.105], [3.461, 9.398, 6.284], [7.812, 7.576, 11.713], [7.291, 8.768, 8.826], [8.755, 1.414, 7.811], [7.775, 9.088, 15.098], [0.193, 4.683, 11.309], [8.571, 5.093, 10.452], [0.593, 5.42, 12.708], [5.151, 4.607, 15.608], [2.096, 7.242, 5.415], [6.136, 8.044, 7.936], [7.091, 1.838, 5.682], [5.86, 3.516, 16.67], [9.135, 4.276, 7.031], [0.604, 6.722, 5.902], [6.324, 7.329, 6.472], [3.176, 3.6, 8.666], [4.166, 1.911, 13.214], [7.84, 10.46, 12.759], [7.152, 2.189, 10.04], [7.843, 4.937, 9.049], [9.776, 2.42, 5.536], [7.349, 8.119, 10.268], [1.644, 8.339, 9.334], [1.421, 3.504, 6.701], [3.222, 7.095, 7.737], [9.259, 3.85, 11.317], [3.409, 7.758, 6.259], [8.639, 8.682, 7.867], [8.992, 4.39, 15.361], [4.869, 7.239, 5.75], [2.818, 9.97, 11.224], [10.0, 7.893, 5.637], [8.78, 8.806, 6.218], [1.238, 0.406, 9.441], [7.026, 10.352, 9.074], [7.765, 5.973, 11.554], [3.764, 3.471, 13.073], [8.222, 2.964, 15.146], [1.319, 3.689, 10.71], [5.224, 0.85, 7.09], [3.758, 9.966, 8.776], [1.687, 6.167, 15.113], [3.743, 3.963, 11.428], [0.204, 5.249, 5.281], [0.657, 6.54, 7.519], [2.352, 9.781, 9.644], [5.748, 2.313, 6.569], [9.103, 0.404, 10.281], [3.711, 5.877, 18.876], [6.276, 5.831, 18.834], [7.944, 2.498, 22.713], [6.223, 2.534, 18.991], [7.578, 2.387, 17.164], [4.861, 4.206, 18.524], [4.841, 7.77, 18.614], [0.17, 0.096, 11.936], [0.015, 4.062, 14.87], [2.694, 6.002, 22.707], [10.167, 7.781, 18.573], [10.386, 2.5, 22.656], [3.494, 7.705, 17.174], [7.946, 5.996, 22.708], [2.687, 9.501, 22.711], [10.339, 7.753, 20.699], [9.09, 7.749, 22.286], [8.984, 9.531, 18.774], [6.503, 9.497, 21.186], [1.366, 8.377, 12.648], [9.091, 0.746, 22.288], [1.336, 4.137, 17.457], [7.617, 4.244, 20.896], [1.002, 7.768, 16.975], [1.013, 6.105, 19.019], [3.838, 0.749, 22.286], [5.09, 0.748, 20.701], [7.619, 0.745, 20.9], [4.861, 0.81, 18.487], [5.09, 7.747, 20.699], [3.838, 7.75, 22.283], [3.84, 4.25, 22.288], [10.201, 0.731, 18.511], [8.832, 7.848, 16.909], [3.587, 2.582, 18.474], [1.254, 6.002, 21.18], [7.522, 6.261, 17.187], [6.312, 7.922, 17.258], [6.504, 5.996, 21.185], [7.618, 7.749, 20.898], [5.09, 4.248, 20.703], [10.341, 0.749, 20.7], [1.023, 9.465, 19.032], [10.386, 6.001, 22.653], [2.319, 6.042, 17.33], [6.252, 9.626, 19.053], [5.455, 10.009, 13.925], [2.368, 7.753, 20.892], [2.369, 0.752, 20.895], [3.749, 9.619, 18.778], [6.503, 2.495, 21.186], [3.677, 0.121, 14.64], [1.251, 9.502, 21.181], [0.996, 2.391, 19.105], [7.529, 9.571, 17.348], [10.382, 9.502, 22.655], [1.254, 2.501, 21.183], [2.692, 2.501, 22.712], [2.463, 9.066, 15.244], [0.918, 0.508, 16.929], [9.019, 2.506, 18.649], [9.016, 6.07, 18.745], [5.128, 9.497, 22.654], [9.091, 4.246, 22.283], [5.134, 2.497, 22.66], [5.136, 6.001, 22.659], [7.939, 9.498, 22.719], [2.368, 4.251, 20.896], [6.31, 0.74, 17.047], [10.144, 4.29, 18.634], [10.34, 4.247, 20.698], [2.311, 9.505, 17.29], [2.091, 2.939, 18.179], [10.292, 8.144, 14.579], [3.83, 4.792, 16.565], [10.114, 0.879, 14.788], [5.663, 0.969, 11.391], [2.326, 3.834, 13.755], [8.8, 0.733, 16.85], [8.675, 5.977, 15.172], [9.074, 10.088, 11.769], [10.444, 8.058, 13.044], [8.979, 7.754, 15.294], [8.711, 4.355, 17.029], [6.78, 8.036, 12.862], [1.244, 7.848, 15.239], [1.986, 0.427, 13.585], [0.108, 0.515, 10.392]]}, "structure_after_r2SCAN": {"cell_angstrom": [10.5, 10.5, 28.0], "elements": "Si Si O O O O Si Si O Si Si Si O O Si O O O O O Si Si Si O Si Si O O Si Si O Si O O O O O Si Si O O O O O O O O O O O Si O Si O O O Si O O O Si O O O O O O O O Si Si O O O O O Hf Hf Hf O O O Hf O O O O O Hf O Hf O Hf O O O O Hf O O Hf O Hf Hf Hf O O Hf Hf O Hf O O O O O Hf O O O O O Hf Hf Hf O Hf O Hf O O O O O O Hf O O O O O Hf O Hf Be O O Sr Sr O O O Be Be Be O O Be O Be", "tags": "1110111010001000001010101001111100010000111001100100101001011110011001011121111112121222212121211222122211121122221211122121211222111122222211211111111111111111", "positions_angstrom": [[1.659, 10.009, 12.283], [8.033, 1.13, 9.247], [2.293, 5.808, 9.694], [2.651, 1.291, 7.277], [3.857, 0.612, 16.317], [9.278, 8.331, 11.889], [1.349, 5.016, 13.962], [8.625, 1.405, 6.168], [10.091, 5.769, 10.158], [2.862, 2.906, 7.208], [1.826, 6.92, 8.561], [10.411, 3.842, 6.118], [6.388, 5.873, 15.449], [6.499, 3.457, 7.441], [7.624, 4.631, 7.485], [4.256, 3.054, 6.286], [7.015, 5.874, 6.661], [8.949, 10.359, 5.745], [5.003, 4.344, 13.775], [7.37, 8.236, 5.62], [7.021, 9.452, 13.539], [3.783, 0.12, 7.315], [2.75, 4.289, 10.067], [3.461, 9.398, 6.284], [7.855, 7.546, 11.657], [7.291, 8.768, 8.826], [8.755, 1.414, 7.811], [7.895, 9.173, 14.867], [0.256, 4.686, 11.202], [8.603, 5.06, 10.431], [0.741, 5.504, 12.518], [5.337, 4.702, 15.32], [2.096, 7.242, 5.415], [6.136, 8.044, 7.936], [7.091, 1.838, 5.682], [5.986, 3.58, 16.364], [9.135, 4.276, 7.031], [0.604, 6.722, 5.902], [6.324, 7.329, 6.472], [3.176, 3.6, 8.666], [4.239, 1.964, 13.063], [7.819, 10.454, 12.509], [7.19, 2.213, 10.004], [7.843, 4.937, 9.049], [9.776, 2.42, 5.536], [7.342, 8.051, 10.222], [1.656, 8.34, 9.332], [1.421, 3.504, 6.701], [3.222, 7.095, 7.737], [9.329, 3.846, 11.309], [3.409, 7.758, 6.259], [8.639, 8.682, 7.867], [9.094, 4.516, 15.037], [4.869, 7.239, 5.75], [2.87, 10.104, 11.155], [10.0, 7.893, 5.637], [8.78, 8.806, 6.218], [1.238, 0.397, 9.362], [7.026, 10.352, 9.074], [7.831, 5.942, 11.547], [3.878, 3.53, 12.916], [8.306, 3.104, 14.809], [1.361, 3.648, 10.65], [5.224, 0.85, 7.09], [3.758, 9.966, 8.776], [1.827, 6.259, 14.868], [3.816, 4.02, 11.306], [0.204, 5.249, 5.281], [0.657, 6.54, 7.519], [2.354, 9.789, 9.616], [5.748, 2.313, 6.569], [9.138, 0.378, 10.188], [3.88, 5.989, 18.572], [6.45, 5.934, 18.526], [8.126, 2.608, 22.375], [6.399, 2.64, 18.662], [7.728, 2.49, 16.844], [5.022, 4.314, 18.214], [5.011, 7.888, 18.292], [0.18, 0.156, 11.87], [0.129, 4.115, 14.609], [2.876, 6.112, 22.369], [10.327, 7.887, 18.26], [10.567, 2.61, 22.318], [3.661, 7.825, 16.867], [8.128, 6.106, 22.37], [2.869, 9.611, 22.372], [10.521, 7.863, 20.361], [9.272, 7.859, 21.948], [9.16, 9.646, 18.44], [6.685, 9.607, 20.848], [1.447, 8.447, 12.407], [9.273, 0.856, 21.95], [1.518, 4.242, 17.109], [7.798, 4.354, 20.558], [1.166, 7.878, 16.683], [1.184, 6.204, 18.691], [4.019, 0.858, 21.948], [5.271, 0.857, 20.363], [7.8, 0.855, 20.562], [5.03, 0.919, 18.169], [5.272, 7.856, 20.361], [4.019, 7.86, 21.945], [4.022, 4.359, 21.95], [10.364, 0.851, 18.177], [8.997, 7.928, 16.62], [3.753, 2.702, 18.149], [1.436, 6.112, 20.842], [7.684, 6.365, 16.914], [6.476, 8.019, 16.943], [6.686, 6.106, 20.847], [7.799, 7.859, 20.56], [5.271, 4.358, 20.365], [10.523, 0.858, 20.362], [1.19, 9.575, 18.707], [10.568, 6.111, 22.315], [2.494, 6.157, 17.031], [6.423, 9.734, 18.716], [5.525, 10.066, 13.715], [2.549, 7.863, 20.554], [2.551, 0.862, 20.556], [3.915, 9.728, 18.484], [6.685, 2.604, 20.848], [3.773, 0.227, 14.41], [1.433, 9.612, 20.843], [1.168, 2.509, 18.765], [7.702, 9.682, 17.018], [10.563, 9.612, 22.317], [1.436, 2.611, 20.845], [2.874, 2.611, 22.374], [2.608, 9.146, 14.958], [1.1, 0.645, 16.619], [9.188, 2.629, 18.31], [9.191, 6.162, 18.444], [5.31, 9.607, 22.315], [9.273, 4.356, 21.945], [5.316, 2.607, 22.322], [5.318, 6.111, 22.321], [8.121, 9.608, 22.38], [2.55, 4.361, 20.558], [6.469, 0.84, 16.72], [10.322, 4.393, 18.299], [10.522, 4.357, 20.36], [2.465, 9.608, 17.016], [2.26, 3.035, 17.823], [10.44, 8.22, 14.347], [4.023, 4.946, 16.258], [10.298, 1.257, 14.48], [5.671, 0.941, 11.274], [2.459, 3.887, 13.627], [8.966, 0.862, 16.514], [8.854, 6.102, 14.815], [9.096, 10.08, 11.644], [10.545, 8.094, 12.83], [9.134, 7.806, 15.022], [8.862, 4.474, 16.701], [6.818, 8.011, 12.788], [1.381, 7.955, 14.987], [2.016, 0.569, 13.447], [0.127, 0.536, 10.32]]}, "run_times": ["melt and quench of 2 cells with the learned potential PET-MAD, 64 runs (160 atoms): 2,404 to 5,234 s each on 4 vCPUs (AMD EPYC, Intel Xeon).", "r²SCAN relaxation, 128 runs (160 atoms): 104 to 851 s each on 16 vCPUs (AMD EPYC, Intel Xeon).", "HSE06 single point, 4 runs (160 atoms): 372 to 573 s each on 16 vCPUs (AMD EPYC, Intel Xeon)."]}